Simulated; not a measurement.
{"formula": "Ta2CAs", "space_group": "R3m", "property": "plasma frequency and Fermi velocity", "method": {"name": "r²SCAN", "program": "The DFT code and BoltzTraP2 26.3.1", "known_error": "In our tests on 28 metals, its plasma frequencies missed the measured ones by 13% in the median and were mostly too high, most of all in the magnets Fe and FeSn, at 1.7 and 2.6 times the measured."}, "notes": ["BoltzTraP2 interpolated the bands from 396 irreducible k-points. The sums over the Fermi surface are at 300 K, without spin–orbit coupling. The plasma frequency is Drude's, unscreened. All electrons are taken to have one mean free path λ, which isn't calculated. Correlations that make electrons heavier are left out."], "caution": "The crystal's structure or ground state is in some doubt; see the notes after the results.", "values": {"plasma_frequency_eV": 5.93, "rms_fermi_velocity_1e5_m_per_s": 6.66, "resistivity_times_mean_free_path_1e-16_ohm_m2": 10.2, "lowest_plasma_frequency_eV": 5.75, "highest_plasma_frequency_eV": 6.26, "resistivity_times_mean_free_path_along_best_axis_1e-16_ohm_m2": 9.31, "resistivity_times_mean_free_path_along_worst_axis_1e-16_ohm_m2": 10.8}, "structure": {"cell": {"a": 3.289, "c": 18.085}, "sites": [["Ta", "3a", 0, 0, 0], ["Ta", "3a", 0, 0, 0.2052], ["C", "3a", 0, 0, 0.6008], ["As", "3a", 0, 0, 0.7694]], "relaxed_in": "r²SCAN", "starting_structure": "a calculated one from the Alexandria database"}, "ground_state": {"method": "r²SCAN", "program": "dft", "energy_above_hull_meV_per_atom": 64, "magnetic_order": "none"}, "notes_on_the_results": {"notes": ["The plasma frequency is 5.75 eV in the ab plane and 6.26 along c, with a root mean square of 5.93. On their own k-mesh, these sums have 0.43 states per eV and atom at the Fermi level.", "The resistivity times λ is 10.8 × 10⁻¹⁶ Ω m² in the ab plane and 9.31 along c, with a harmonic mean of 10.2.", "The remaining notes are on the crystal's structure and ground state.", "The crystal lies 64 meV per atom above another structure of this formula, one built by analogy with a form of Nb₂CAs, in space group P6_3/mmc."]}, "run_times": {"this_property": ["r²SCAN single point with band energies, 3 runs (4 atoms, 864 k-points): from 14 s (bands at 144 k-points) to 20 s (bands at 320 k-points) on 4 vCPUs, summing to 52 s.", "BoltzTraP2, band interpolation and Boltzmann transport, 2 runs (4 atoms, 3 bands): 10 s (396 irreducible k-points) and 11 s (144 irreducible k-points) on 4 vCPUs (AMD EPYC).", "Together these used 4.9 vCPU-minutes."]}}